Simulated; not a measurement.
{"formula": "K2NaPaSe4", "space_group": "P2/m", "property": "refractive index and optical absorption", "method": {"name": "r²SCAN+rVV10 by independent particles, moved to HSE06's gap, without excitons, local fields, phonons or spin–orbit coupling", "program": "dft", "known_error": "In our tests on 54 crystals with direct gaps over 1.2 eV, it missed the refractive index measured below the gap by 3% on average, while Abbe numbers were about a quarter too high, and absorption near the edge was often only half the measured."}, "notes": ["If p, d or f levels of Pa form a band edge, spin–orbit coupling mixes them, which can brighten a weak or forbidden transition, though not one that parity forbids, and can shrink the spread between polarisations. r²SCAN+rVV10 misplaces the f levels of Pa, so the transitions from or to them are unreliable.", "The onsets share the error of HSE06's gap. In our three tests on gaps that end in an empty f level, HSE06 without spin–orbit coupling lay 0 to 1.1 eV above the measured optical gap.", "Coordinates of k are in the reciprocal axes of the conventional cell.", "The remaining notes are on the crystal's structure and ground state.", "Few compounds of Pa have been made, so a missing competing phase is likelier than usual.", "The gap in r²SCAN+rVV10 is typically 20 to 30% too narrow, by our tests.", "With spin–orbit coupling a gap in r²SCAN+rVV10 is usually too narrow, so it needn't be nearer the real one than the gap without."], "caution": "Some of these results are doubtful; see the notes after them.", "structure": {"cell": {"a": 7.297, "b": 4.289, "c": 7.83, "beta": 107.63}, "sites": [["K", "1a", 0, 0, 0], ["K", "1e", 0.5, 0.5, 0], ["Na", "1f", 0, 0.5, 0.5], ["Pa", "1g", 0.5, 0, 0.5], ["Se", "2m", 0.2654, 0, 0.7072], ["Se", "2n", 0.281, 0.5, 0.2958]], "relaxed_in": "r²SCAN+rVV10", "starting_structure": "a calculated one from the Alexandria database"}, "values": {"refractive_index_at_long_wavelengths": 2.25, "electronic_permittivity": 5.05, "refractive_index_at_589_nm": 2.44, "refractive_index_at_589_nm_by_polarisation": {"at 49° from c": 2.22, "along b": 2.53, "at 31° from a": 2.56}, "birefringence_at_long_wavelengths": 0.245, "birefringence_at_589_nm": 0.331, "abbe_number": null, "onset_of_direct_absorption_at_1_per_μm_eV": 2.58, "onset_above_band_gap_eV": 0.25, "onset_of_direct_absorption_at_10_per_μm_eV": 2.81, "direct_absorption_at_589_nm_per_μm": 0, "efficiency_of_an_ideal_solar_cell_0.5_μm_thick_by_direct_absorption_percent": 10.2}, "ground_state": {"method": "r²SCAN+rVV10", "program": "dft", "energy_above_hull_meV_per_atom": 19, "magnetic_order": "none"}, "notes_on_the_results": {"notes": ["Every transition is moved up by 0.91 eV, which makes the least direct gap 2.49 eV, as in HSE06. The band gap in HSE06 is 2.32 eV, and without phonons nothing is absorbed between the two.", "The transition across r²SCAN+rVV10's least direct gap, at the zone-boundary point k = (0.5, 0, −0.5), is weak: its Kane energy 2|p|²/m is 0.01 eV, as a mean over polarisations. The first transition at that point whose mean Kane energy is 1 eV or more lies 1.90 eV higher.", "Some polarisation reaches 1 per μm at 2.55 eV, and at 2.79 eV all of them do, a spread of 0.24 eV. The first polarisation lies along a and the last at 39° from c, 69° apart.", "Up to 9 eV, the mean ε₂, smoothed by 0.1 eV, has peaks of 4.7 at 3.7 eV, 3.5 at 4.3 eV and 7.3 at 5.3 eV.", "The mean index rises by 0.3083 from 656 to 486 nm, for an Abbe number of 4.7, which doesn't count, since the crystal absorbs at or near those wavelengths.", "Sunlight (AM1.5G) offers 8.6 mA/cm² above the band gap of 2.32 eV, of which a film 500 nm thick on a mirror, with no reflection at its front, absorbs 5.5 by direct transitions. With only the radiative loss of a perfect absorber with that gap, a film's efficiency would be 10.2%.", "Spin–orbit coupling, which is left out, narrows the least direct gap by 0.22 eV, and may move the onsets by as much."]}, "run_times": {"this_property": ["HSE06 single point with band energies, 2 runs (8 atoms, 72 k-points): 1.7 min (bands at 1 k-point) and 4.7 min (bands at 6 k-points) on 16 vCPUs (Intel Xeon).", "r²SCAN+rVV10 single point with independent-particle optics (8 atoms, 80 k-points, 106 bands, k·p interpolation between the k-points): 2.0 min on 4 vCPUs (Intel Xeon).", "r²SCAN+rVV10 single point with independent-particle optics (8 atoms, 80 k-points, 1 k-point for the optics, 28 empty bands): 61 s on 4 vCPUs (Intel Xeon).", "Together these used 1.9 vCPU-hours."]}}